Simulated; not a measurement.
{"material": "amorphous SnO₂", "defect": "interstitial Li", "method": "These results are calculated by density functional theory, in the hybrid HSE06 unless a key names another functional. The film is modelled by 6 periodic cells, with no surface, which were chosen from 8 for a low energy and a wide gap. First the learned potential PET-MAD-S 1.6 quenched them from the melt at about 60 K/ps, with springs to keep hot anions from pairing. r²SCAN then aged each by keeping whichever of over 100 local disturbances lowered it, and r²SCAN+rVV10 relaxed it to zero stress. Plain r²SCAN then relaxed its atoms once more. Each site is a random hollow of a cell. The film only relaxes about the defect, and isn't melted or annealed with it, so an impurity that was there during growth may be bonded otherwise. The search can move the defect by a bond or more, and to another place at each charge. Our plane-wave PAW DFT code relaxed each charge at fixed volume and spin, first in r²SCAN (500 eV) from distorted starts and from the neighbouring charges' structures, and then in HSE06 (450 eV) from the best of those, at the k-point (¼, ¼, ¼), with Γ too for the band edges. Spin–orbit coupling and zero-point motion are left out. Charged cells have Kumagai and Oba's correction, and vertical levels that of Gake et al., both in our own code, with the film's dielectric constants from perturbation theory in r²SCAN, at Γ in one to three of its cells.", "known_error": "In our tests, mostly on vacancies, H and main-group guests in oxides and nitrides, a site's thermodynamic level in HSE06 moved by 0.05 eV in VASP at the same structures (root mean square), by 0.2 in a cell four times as large, and by 0.2 with 60% more starts, which moved a mean of six sites by 0.1. Most hardly moved, and a few by 1 eV or more. Those starts moved HSE06's vertical levels by 0.4 eV, and formation energies in both HSE06 and r²SCAN by 0.2, apart from two sites in Si₃N₄. Where we compared them, HSE06's gaps of such cells lay from about 1.5 eV under measured ones (SiO₂ and AlN) to about 1 over (Nb₂O₅), so whether a level near an edge is in a real film's gap isn't settled.", "check_against_measurements": "In HSE06, eleven vertical levels in amorphous oxides were 0.9 eV from measured absorption, photoemission and detrapping energies (root mean square), which misses our bar of 0.6, though an absorption also has the attraction that these leave out. The error in a change was 1.2 eV, against 2.1 for predicting none. HSE06's thermodynamic levels in two silicate glasses failed against redox potentials in melts: under 80% of pairs were in order, and changes were worse than predicting none. A melt compensates each charge and these cells don't, and the errors follow the defect's charge, by about 1 eV for each unit.", "definitions": "A level is the Fermi level at which two relaxed charges are equal in energy, whatever barrier lies between them. A vertical level keeps the atoms of its first charge, and has no attraction between electron and hole. Each method's edges are its own highest filled and lowest empty levels of the same cell with nothing added. They can be tail states, and they and the film's own traps can lie on the miscoordinated atoms that a fast quench leaves. U is the level at which a charge gains an electron less that at which it loses one. It is given only at sites where every carrier is on or beside the defect, and the spin on the Li changes in both steps with no bond between anions made or broken, so its mean needn't be the difference of the mean levels. A carrier counts as spread if under about half of it lies in a sphere of 15 atoms' volume. So small a cell can't hold a shallow, hydrogen-like state. A state with no unpaired electron is spin-restricted. Each method has its own state of each charge, which is the lowest that it found, except that one with a spread carrier has to be 0.7 eV lower to count, and one with a carrier trapped elsewhere 0.5 eV. Charges that weren't tried can be lower, as the film itself can trap further carriers. A bond is any contact within 0.45 Å of the covalent radii's sum that no third atom bridges at over 80°. Formation energies have the Fermi level at the method's own valence edge, and exchange atoms with bcc Li. They leave out what the glass itself gained, where undoing the defect shows a gain. If the Li held all the change, its formal valence would be the charge. An atom's spin or share is that in its Voronoi cell.", "charges_tried": ["+1", "0"], "site": "2 of 6", "place_angstrom": [4.58, 4.93, 3.35], "the_host_cells_atoms_by_number_of_bonds_in_r2scan": {"O": {"2": 4, "3": 56, "4": 10}, "Sn": {"5": 3, "6": 23, "7": 9}}, "structure_before_relaxing_made_from_the_r2scan_host": {"lattice_angstrom": [[10.684, 0.079, 0.091], [0.08, 10.885, -0.534], [0.09, -0.547, 10.943]], "positions_angstrom": {"O1": [8.54, 5.95, 9.54], "O2": [9.64, 9.65, 10.54], "O3": [2.0, 9.59, 6.61], "O4": [3.53, 5.63, 8.74], "O5": [5.87, 1.41, 10.62], "O6": [6.85, 0.11, 1.26], "O7": [3.87, 0.98, 1.04], "O8": [8.91, 6.04, 1.43], "O9": [4.25, 3.49, 10.02], "O10": [4.95, 7.93, 4.09], "O11": [1.84, 1.67, 6.07], "O12": [7.99, 8.51, 0.15], "O13": [8.83, 10.23, 6.67], "O14": [2.06, 0.23, 3.37], "O15": [10.3, 2.63, 3.07], "O16": [9.16, 7.64, 7.23], "O17": [1.13, 5.46, -0.35], "O18": [10.37, 3.08, 8.44], "O19": [6.33, 6.54, 7.89], "O20": [7.32, 1.77, 6.34], "O21": [7.61, 7.57, 5.33], "O22": [5.47, 6.43, 10.62], "O23": [8.42, 0.75, 9.79], "O24": [5.09, 8.65, 7.17], "O25": [8.56, 5.65, 3.9], "O26": [0.25, 7.4, 5.25], "O27": [2.28, 2.73, 3.47], "O28": [2.45, 8.67, 4.12], "O29": [8.01, 2.98, 4.08], "O30": [2.71, 10.86, 9.08], "O31": [10.23, 0.19, 2.75], "O32": [5.16, 9.18, 9.87], "O33": [7.83, -0.03, 3.62], "O34": [2.99, 7.88, 9.74], "O35": [8.17, 4.74, 6.55], "O36": [3.17, 7.04, 6.53], "O37": [9.96, 8.47, 2.33], "O38": [4.56, 3.54, 1.83], "O39": [2.04, 3.08, 0.85], "O40": [3.33, 5.92, 1.43], "O41": [6.21, 5.95, 1.94], "O42": [7.56, 8.81, 8.74], "O43": [4.84, 2.38, 5.44], "O44": [2.49, 4.12, 6.51], "O45": [5.7, 3.92, 7.39], "O46": [1.6, 10.46, 0.39], "O47": [0.34, 8.66, 8.39], "O48": [0.48, 5.07, 2.32], "O49": [5.03, 0.73, 3.43], "O50": [10.56, 10.27, 4.71], "O51": [9.55, 3.29, 11.33], "O52": [2.69, 5.81, 3.93], "O53": [1.7, 7.96, 1.78], "O54": [6.39, -0.06, 8.2], "O55": [0.21, 0.35, 8.24], "O56": [5.79, 5.1, 4.61], "O57": [9.85, 1.99, 6.09], "O58": [2.15, 2.53, 8.98], "O59": [0.2, 1.68, 0.08], "O60": [10.86, 7.25, 10.48], "O61": [7.4, 2.97, 1.64], "O62": [6.3, 10.06, 5.16], "O63": [7.15, 8.34, 2.58], "O64": [0.75, 5.83, 7.62], "O65": [4.14, 1.62, 8.04], "O66": [10.81, 4.8, 5.43], "O67": [3.81, -0.05, 5.98], "O68": [7.86, 2.95, 8.66], "O69": [4.33, 9.07, 1.82], "O70": [6.73, 4.84, -0.43], "Sn71": [3.39, 7.47, 2.79], "Sn72": [6.72, -0.47, 10.16], "Sn73": [9.26, 6.26, 5.73], "Sn74": [3.28, 1.38, 4.55], "Sn75": [2.43, 4.4, 2.45], "Sn76": [11.27, 3.11, 10.31], "Sn77": [6.7, 6.65, 3.78], "Sn78": [5.98, 9.79, 3.19], "Sn79": [-0.05, 9.17, 6.4], "Sn80": [3.5, 9.87, 0.16], "Sn81": [9.11, 4.2, 2.53], "Sn82": [7.84, 2.51, 10.61], "Sn83": [1.68, 6.39, 9.24], "Sn84": [3.55, 2.18, -0.57], "Sn85": [7.34, 6.72, 0.41], "Sn86": [6.68, 3.61, 5.5], "Sn87": [8.7, 9.86, 1.45], "Sn88": [0.61, 3.25, 6.6], "Sn89": [1.08, 1.45, 1.98], "Sn90": [4.81, 7.34, 8.83], "Sn91": [10.78, 6.82, 1.3], "Sn92": [2.24, 0.61, 7.71], "Sn93": [4.94, 5.12, 0.56], "Sn94": [7.27, 4.88, 8.37], "Sn95": [0.85, 9.46, 3.05], "Sn96": [3.68, 8.76, 5.74], "Sn97": [0.62, 10.27, 9.58], "Sn98": [3.81, 3.76, 8.0], "Sn99": [8.89, 1.33, 7.81], "Sn100": [5.7, 1.81, 1.82], "Sn101": [1.74, 5.98, 5.78], "Sn102": [5.56, 0.88, 6.69], "Sn103": [9.27, 7.87, 9.33], "Sn104": [7.16, 8.94, 6.75], "Sn105": [9.19, 1.29, 4.32], "Li106": [4.58, 4.93, 3.35]}}, "gap_in_hse06_ev": 2.18, "gap_in_r2scan_ev": 1.09, "levels": [{"charges": "+1/0", "above_valence_edge_in_hse06_ev": null, "below_conduction_edge_in_hse06_ev": null, "notes_on_hse06": ["Here there is no value, as a carrier is spread over the cell at charge 0."]}], "states_in_hse06": [{"charge": "+1", "unpaired_electrons": 0, "lowest_of_the_charges_tried_at_fermi_levels": "throughout the gap", "formation_energy_in_r2scan_ev": -5.04, "correction_included_in_hse06_ev": 0.19, "bonds_of_the_added_Li": "O at 1.90, O at 1.94, O at 1.97, O at 2.29 Å", "other_minima": [{"uncorrected_energy_over_this_in_hse06_ev": 0.33, "unpaired_electrons": 0}], "unpaired_electrons_tried_in_either_method": [0], "starts": {"HSE06": 2, "r²SCAN": 7}, "largest_force_ev_per_angstrom": 0.024, "relaxed_positions_of_atoms_that_moved_over_0.15_angstrom": {"O36": [3.38, 6.89, 6.31], "O56": [5.83, 5.22, 4.75], "O64": [0.84, 6.01, 7.63], "Li106": [5.1, 5.99, 6.33]}}, {"charge": "0", "unpaired_electrons": 1, "carriers": "some spread over the cell", "bonds_of_the_added_Li": "O at 1.90, O at 1.94, O at 1.97, O at 2.29 Å", "atoms_with_most_spin": [{"atom": "Sn100", "spin": 0.03, "from_the_added_atom_angstrom": 6.2, "bonds": "O at 2.06, O at 2.07, O at 2.07, O at 2.12, O at 2.15, O at 2.15 Å"}], "other_minima": [{"uncorrected_energy_over_this_in_hse06_ev": 0.33, "unpaired_electrons": 1}], "unpaired_electrons_tried_in_either_method": [1], "starts": {"HSE06": 3, "r²SCAN": 29}, "largest_force_ev_per_angstrom": 0.007, "relaxed_positions_of_atoms_that_moved_over_0.15_angstrom": {"O36": [3.38, 6.89, 6.3], "O56": [5.83, 5.22, 4.76], "O64": [0.84, 6.01, 7.62], "Li106": [5.1, 5.99, 6.33]}}]}